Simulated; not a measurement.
{"formula": "V7Co", "space_group": "I4/mmm", "property": "relaxed structure and formation energy", "method": {"name": "r²SCAN", "program": "dft", "known_error": "On magnetic metals in our tests, it missed measured formation enthalpies by 0.08 eV per atom and volumes by 2% on average. Its competing phases and elements may have used one too. Put on one zero, their energies agreed within 0.13 meV per atom in nine of ten, but about one magnetic run in fifty ended in another state."}, "notes": ["A learned potential took the relaxation's first steps, and DFT finished it. No distortion of lower symmetry was looked for, except any that an order of spins or orbitals brings, so the crystal may be unstable against one.", "The hull is built from a list of measured and predicted phases of these elements, in the same method. Most of those were relaxed by a learned potential and then loosely by DFT, which in a few left the potential's cell as it was.", "In our tests the cohesive energies of 22 transition metals missed by 0.4 eV per atom on average, and a compound carries its elements' errors in proportion.", "The states at the Fermi level are averaged over about 0.1 eV.", "A label such as V1 counts that element's sites, in the structure's order.", "The formation energy is relative to bcc V and ferromagnetic fcc Co (lower in r²SCAN than its usual form).", "Our list of phases has no other structure of this formula, so none was compared.", "r²SCAN puts the magnetic metals Cr, Fe and Co too low in energy beside many of their compounds, so one that has been made can seem unstable, most of all where that element is among its competing phases. In our tests, the formation energies of CoSb, Co₂P, Zr₂Co, HfCo₂, FeGe, FeSi and Cr₃Si lay about 0.1 to 0.2 eV per atom above measured ones, but those of Pt's alloys with Cr or Fe (CrPt₃, FePt, FePt₃ and Fe₃Pt) lay about as far below.", "r²SCAN can give a metal moments that are too large, or that the real one lacks, and can choose the wrong order."], "values": {"formation_energy_eV_per_atom": -0.068, "energy_above_hull_meV_per_atom": 12, "cohesive_energy_eV_per_atom": 4.75, "band_gap_eV": 0.0, "states_at_fermi_level_per_eV_per_atom": 0.91, "unenhanced_sommerfeld_coefficient_mJ_per_K2_per_mol_of_atoms": 2.16, "density_g_per_cm3": 6.76, "volume_Å3_per_atom": 12.77, "magnetic_order": "ferrimagnetic", "kind_of_order_is_decided_in_this_method": true, "net_moment_μB_per_formula_unit": 0.11, "dimensions_of_bonding": 3, "is_polar": false, "nearest_neighbours_Å": {"V–V": 2.53, "V–Co": 2.54}, "neighbours": {"V1": "10 V (8 at 2.54 and 2 at 2.90 Å) and 4 Co at 2.94 Å", "V2": "13 V (8 at 2.53 to 2.59 and 5 at 2.90 to 2.94 Å) and 1 Co at 3.00 Å", "V3": "12 V (6 at 2.53 to 2.59 and 6 at 2.92 to 2.98 Å) and 2 Co at 2.54 Å", "Co": "14 V (8 at 2.54, 4 at 2.94 and 2 at 3.00 Å)"}, "lowest_mixture_of_other_formulas": [{"formula": "V3Co", "space_group": "Pm-3n", "share_of_atoms": 0.5, "formation_energy_eV_per_atom": -0.16, "structure_is_from": "the Materials Project"}, {"formula": "V", "share_of_atoms": 0.5}], "energy_above_that_mixture_meV_per_atom": 12}, "structure": {"cell": {"a": 4.159, "c": 11.807}, "sites": [["V", "2a", 0, 0, 0], ["V", "4e", 0, 0, 0.2459], ["V", "8g", 0, 0.5, 0.1237], ["Co", "2b", 0, 0, 0.5]], "relaxed_in": "r²SCAN", "before_relaxation": {"source": "a calculated one from the Alexandria database", "space_group": "I4/mmm", "cell": {"a": 4.184, "c": 11.825}, "sites": [["V", "2a", 0, 0, 0], ["V", "4e", 0, 0, 0.2468], ["V", "8g", 0, 0.5, 0.1243], ["Co", "2b", 0, 0, 0.5]]}}, "notes_on_the_results": {"notes": ["The relaxed crystal is itself among the listed phases, one from Alexandria."]}, "run_times": {"relaxation_and_ground_state": ["The learned potential PET-OMat, first guess at the structure, which DFT may not use (8 atoms): 14 s on 4 vCPUs (AMD EPYC).", "r²SCAN single point, 16 runs (8 atoms): from 9 s (512 k-points, light settings) to 30 s (512 k-points, spin-polarised, light settings) on 4 vCPUs (AMD EPYC), summing to 5.2 min.", "r²SCAN single point, 3 runs (16 atoms, spin-polarised): from 11 s (256 k-points, light settings) to 21 s (432 k-points) on 16 vCPUs (AMD EPYC), summing to 51 s.", "r²SCAN relaxation (8 atoms, 400 k-points, spin-polarised, 5 steps): 14 s on 16 vCPUs (AMD EPYC).", "r²SCAN relaxation (8 atoms, 400 k-points, 6 steps): 33 s on 4 vCPUs (Intel Xeon).", "r²SCAN single point with band energies (8 atoms, 864 k-points, bands at 187 k-points, spin-polarised): 27 s on 16 vCPUs (AMD EPYC).", "Together these used 48 vCPU-minutes."]}}